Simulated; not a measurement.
{"formula": "K2LiRh3F12", "space_group": "R-3m", "property": "band gap", "method": {"name": "HSE06, without phonons or spin–orbit coupling, but for the values that name the coupling", "program": "dft", "known_error": "In our tests on 13 compounds of Ru, Rh or Os without moments, to which it gave under 2.3 eV, HSE06's gap was always wider than the measured one, by 0.35 eV on average."}, "notes": ["If this gap lies between the filled and the empty d levels of Rh, excitations within that shell can absorb light far below it.", "Coordinates of k are in the reciprocal axes of the conventional cell."], "values": {"band_gap_eV": 3.6, "gap_type": "direct", "valence_top_at": "zone-boundary point k = (0, 0, 1.5)", "conduction_bottom_at": "zone-boundary point k = (0, 0, 1.5)", "least_direct_gap_eV": 3.6, "band_gap_with_spin_orbit_eV": 3.5}, "structure": {"cell": {"a": 7.177, "c": 17.887}, "sites": [["K", "6c", 0, 0, 0.3493], ["Li", "3a", 0, 0, 0], ["Rh", "9d", 0.5, 0, 0.5], ["F", "18h", 0.1376, 0.8624, 0.1948], ["F", "18h", 0.1366, 0.8634, 0.9408]], "relaxed_in": "r²SCAN", "starting_structure": "a calculated one from the Alexandria database"}, "ground_state": {"method": "r²SCAN", "program": "dft", "energy_above_hull_meV_per_atom": 46, "band_gap_eV": 1.75, "magnetic_order": "none"}, "notes_on_the_results": {"notes": ["The gap with spin–orbit coupling is HSE06's, less the 0.10 eV that the coupling takes from the gap in r²SCAN on this structure."]}, "run_times": {"this_property": ["HSE06 single point with band energies (18 atoms, 50 k-points, bands at 2 k-points): 48 s on 16 vCPUs (Intel Xeon).", "r²SCAN+SOC single point with band energies (18 atoms, 50 k-points, with a search for the band edges over many further k-points): 22 s on 16 vCPUs (Intel Xeon).", "Together these used 19 vCPU-minutes.", "Of these, the runs added for a study of the band edges with spin–orbit coupling (methods run: r²SCAN+SOC) used 5.9 vCPU-minutes.", "A calculation may also rest on runs that weren't added for it."]}}